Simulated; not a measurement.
{"formula": "CsO2", "space_group": "I4/mmm", "property": "relaxed structure and ground state", "method": {"name": "optB88-vdW", "program": "VASP 6.6.1", "in_general": "The crystal is relaxed with density functional theory in VASP, a plane-wave PAW code, using optB88-vdW, a nonlocal van der Waals functional, with spin. DFT starts from a learned potential's guess (PET-MAD or PET-OMat) where that lies near the starting structure, and from the starting structure too where the guess goes far. A few collinear magnetic orders are tried wherever a moment survives, and the relaxation keeps the starting symmetry unless such an order lowers it. All this is at 0 K, for perfectly ordered crystals, without zero-point energy, spin–orbit coupling or a Hubbard U. VASP gives the energies, forces and stresses, and our own optimiser moves the atoms and the cell, with the stress corrected for the finite cutoff.", "caveats": ["The ground state's runs didn't search the filling of the open d or f shell, so a state of lower energy, perhaps with a gap, may have been missed."]}, "structure": {"cell": {"a": 4.349, "c": 7.255}, "sites": [["Cs", "2a", 0, 0, 0], ["O", "4e", 0, 0, 0.4069]], "relaxed_in": "optB88-vdW", "starting_structure": "a calculated one from the Materials Project", "before_relaxation": {"space_group": "I4/mmm", "cell": {"a": 4.366, "c": 7.254}, "sites": [["Cs", "2a", 0, 0, 0], ["O", "4e", 0, 0, 0.4077]]}}, "values": {"volume_Å3_per_atom": 22.87, "density_g_per_cm3": 3.99, "formation_energy_eV_per_atom": -1.077, "band_gap_eV": 0.0, "magnetic_order": "ferromagnetic", "net_spin_moment_μB_per_formula_unit": 1.0, "largest_atomic_spin_moment_μB": 0.33}, "notes_on_the_results": {"notes": ["Relaxed CsO₂: space group I4/mmm, 3 atoms in the primitive cell, 22.87 Å³ per atom, 3.99 g/cm³", "Neighbours: Cs has 10 O (2 at 2.95 and 8 at 3.15 Å). O has 1 O at 1.35 Å and 5 Cs (1 at 2.95 and 4 at 3.15 Å).", "Formation energy: −1.077 eV per atom, from bcc Cs (space group Im-3m) and O₂ molecules.", "Magnetism: ferromagnetic, with a net moment of 1.00 μB per formula unit (μ₀M = 0.170 T). The moments within atomic spheres, whose radii are about 0.4 of each atom's shortest bond and so grow with it, are O 0.33 μB.", "This is the lowest state found from six collinear starts. On the structure relaxed from parallel spins, rougher runs with fewer k-points give the states these energies in meV per O, by the share of O–O pairs that are opposed: parallel, 0; half at 3.83 Å, half at 4.35 Å and 3/5 at 7.25 Å, +18.2; half at 3.83 Å, all at 4.35 Å and 2/5 at 7.25 Å, +26; all at 3.83 Å, none at 4.35 Å and 4/5 at 7.25 Å, +42. With each relaxed and with the full k-points, the best other state lies 7.4 meV per O higher. The list leaves out further states, from +61 up.", "Band gap (optB88-vdW): none, so it is a metal. The density of states at the Fermi level, averaged over about 0.1 eV, is 1.24 per eV per atom. Its spin polarisation is 100%, in favour of the minority spin. It is a half-metal: the majority spin has a gap of 4.53 eV, with the Fermi level 0.83 eV above the gap's lower edge. But its O₂ or O₃ groups have unpaired electrons, which optB88-vdW spreads into a band. The superoxides of K, Rb and Cs are really insulators (Kováčik et al., 2012, arXiv:1206.1423), and this crystal may well be one too."]}, "run_times": {"this_calculation": ["VASP, optB88-vdW single point, 10 runs: from 10 s (3 atoms, 6×6×6 k-mesh, spin-polarised, light settings) to 19 min (12 atoms, 128 k-points, spin-polarised, light settings) on 16 vCPUs, summing to 29 min.", "The learned potential PET-OMat, finite-difference Hessian to precondition DFT's relaxation, 4 runs: from 9 s (6 atoms) to 12 s (3 atoms) on 4 vCPUs (AMD EPYC), summing to 42 s.", "VASP, optB88-vdW relaxation, 4 runs (spin-polarised): from 83 s (3 atoms, 256 k-points, 4 steps) to 10 min (6 atoms, 144 k-points, 6 steps) on 16 vCPUs, summing to 15 min.", "VASP, optB88-vdW single point with band energies (3 atoms, 12×12×12 k-mesh, bands at 166 k-points, spin-polarised): 85 s on 16 vCPUs (AMD EPYC).", "Together these used 12 vCPU-hours."]}}